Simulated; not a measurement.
{"formula": "BiAsO4", "space_group": "P2_1/c", "property": "point defect", "of": {"defect": "Bi vacancy"}, "method": {"name": "HSE06 supercell at one k-point, with the atoms held where r²SCAN left them after a search in PBEsol, and corrected for its size", "program": "VASP 6.6.1, with our DFT code for the band gap and the permittivities, and pydefect 0.10.1 for the correction", "known_error": "This sort of defect wasn't checked systematically, but donors' levels deeper than 0.1 eV were 0.3 eV from measured ones on average, and anion vacancies' 0.5 eV; it binds localised holes less deeply than our study in r²SCAN, by up to 2 eV in the widest gaps."}, "notes": ["Charges from +1 to −3 were calculated, in a supercell of 72 atoms whose images lie 9.9 Å apart. There, at one mean-value k-point, away from Γ, VASP relaxed 58 defect structures with PBEsol, and then, with r²SCAN, the best at each charge that the defect held. A relaxation stops, often at its first step in the second functional, once it is predicted to gain under 4 meV more in the first or 8 meV in the second, and that gain is counted. One that runs out of steps may have up to 50 meV left. The size correction (after Kumagai and Oba) uses a static permittivity of 23 to 73 by axis.", "Each charge's spin was chosen at a k-point that splits degenerate levels, and in PBEsol unless another came close there, so a higher one may be the true one. Only the nearest neighbours are listed, so longer bonds may be left out.", "In such a compound of Bi, HSE06's gap may be too wide as well as too narrow, and the levels' depths err with it.", "The remaining notes are on the crystal's structure and ground state.", "With spin–orbit coupling a gap in r²SCAN is usually too narrow, so it needn't be nearer the real one than the gap without."], "caution": "Some of these results are doubtful; see the notes after them.", "structure": {"cell": {"a": 6.744, "b": 7.206, "c": 8.301, "beta": 126.66}, "sites": [["Bi", "4e", 0.1971, 0.1323, 0.2824], ["As", "4e", 0.3137, 0.6636, 0.202], ["O", "4e", 0.1347, 0.6433, 0.6124], ["O", "4e", 0.1629, 0.5035, 0.2372], ["O", "4e", 0.3599, 0.6018, 0.0267], ["O", "4e", 0.3878, 0.2076, 0.1084]], "relaxed_in": "r²SCAN", "starting_structure": "a measured one from the Crystallography Open Database"}, "values": {"host_band_gap_eV": 4.82, "stable_charges": [1, -3], "transition_levels": [{"charges": "+1/-3", "above_valence_band_eV": 1.46, "below_conduction_band_eV": 3.36}]}, "ground_state": {"method": "r²SCAN", "program": "our DFT code", "energy_above_hull_meV_per_atom": 0, "magnetic_order": "none"}, "notes_on_the_results": {"notes": ["VASP then ran HSE06 on five of the defect's structures and on the perfect cell, with the atoms held. Those are the states that were stable in r²SCAN or might become so, and the hybrid hasn't tested any other charge. The valence-band top is the perfect cell's highest level, moved by r²SCAN's step from its k-point to the true top, and the gap of 4.8 eV is HSE06's by our DFT code. These values leave out spin–orbit coupling, which narrows the ground state's gap by 0.48 eV.", "As the Fermi level rises through the gap, the defect's charge goes from +1 to −3. (+1/−3) lies 1.46 eV above the valence-band top and 3.36 eV below the conduction-band bottom. It takes more than one electron at once (negative U), and there the charge 0 lies 0.77 eV higher, −1 lies 0.33 eV higher and −2 lies 0.62 eV higher.", "Counting from the valence-band top, the study from r²SCAN's energies, in the same gap, has (+1/−2) at 1.32 eV; (−2/−3) at 1.36 eV. That study's energy at a charge of −2 isn't plain r²SCAN's, whose self-interaction tends to spread a carrier. The trapped hole's energy is taken from its orbital, as calculated in the same structure without that carrier.", "At a charge of −3, its 8 nearest O (at first 2.32 to 2.69 Å away) move by 0.1 to 0.3 Å outwards. At a charge of +1, with two unpaired electrons and 99% of the atoms' spin on two O, one O atom nearby moves 1.5 Å towards the site, and then has 1 O at 1.22 Å.", "At a charge of +1, HSE06 leaves a force of 1.3 eV/Å, net of any in the perfect cell, on an atom, so that state might gain up to some tenths of an eV by relaxing. With self-interaction taken out, the study in r²SCAN traps a hole 1.36 eV from the valence-band top, at a charge of −2. Methods can differ by half an eV or more on such a carrier, even on one structure.", "At a charge of +1 and −1 at least one starting structure didn't settle, or rearranged the whole cell, and is left out. At a charge of −1 or above, the vacancy's holes can bond the anions around it in many ways. So further starting structures brought those anions together, or moved one towards the empty site. The most promising new structures, if any, were also relaxed in r²SCAN, and count where it finds them clearly lower. A still lower one isn't ruled out.", "Another form of this crystal is 1 meV per atom lower, so this one may be unstable to a distortion that this supercell can't hold.", "The remaining notes are on the crystal's structure and ground state.", "Without spin–orbit coupling, a wide gap in r²SCAN of an oxide of Bi is typically within about 10% of the measured edge of absorption."]}, "run_times": {"this_property": ["Our DFT code, r²SCAN single point (24 atoms, 36 k-points): 14 s on 4 vCPUs (AMD EPYC).", "Our DFT code, HSE06 single point with band energies (24 atoms, 20 k-points, bands at 5 k-points): 2.2 min on 16 vCPUs (AMD EPYC).", "Our DFT code, r²SCAN single point with band energies (24 atoms, 60 k-points, bands at 4 k-points): 23 s on 4 vCPUs (AMD EPYC).", "Our DFT code, r²SCAN DFPT Γ-point phonons, permittivity and Born charges with their ground state (24 atoms, 36 k-points, further k-points of its own for the field's response): 76 s on 16 vCPUs (AMD EPYC).", "pydefect, finite-size charge corrections, 72 runs: 2 to 4 s each on 4 vCPUs, summing to 2.8 min.", "Its runs, timed or not, include those on the perfect crystal, and the semilocal search for the defect's structures."]}}